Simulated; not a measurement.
{"formula": "Y2ZnNiO6", "space_group": "R-3", "property": "band gap under pressure", "method": {"name": "r²SCAN+U (U = 2.4 eV on Ni), from cells of slightly less and more volume with the shape and atoms relaxed, at 0 K", "program": "dft", "known_error": "In our tests of r²SCAN on nine mostly stiff crystals without moments, the gap's dE/d ln V was on average 1.0 eV from the measured one and its dE/dP 7 meV per GPa, though a soft crystal's error per GPa can be many times that."}, "notes": ["The remaining notes are on the crystal's structure and ground state.", "In a compound of low-spin Fe, Co or Ni without moments, the gap in r²SCAN+U can be too wide as well as too narrow."], "caution": "Some of these results are doubtful; see the notes after them.", "structure": {"cell": {"a": 5.431, "c": 12.559}, "sites": [["Y", "6c", 0, 0, 0.2576], ["Zn", "3a", 0, 0, 0], ["Ni", "3b", 0, 0, 0.5], ["O", "18f", 0.0225, 0.4219, 0.2505]], "relaxed_in": "r²SCAN+U (U = 2.4 eV on Ni)", "starting_structure": "a calculated one from the Alexandria database"}, "values": {"gap_slope_with_pressure_meV_per_GPa": 4.0, "gap_slope_with_log_volume_eV": -0.67, "least_direct_gap_slope_with_log_volume_eV": -0.92, "hydrostatic_bulk_modulus_GPa": 168}, "ground_state": {"method": "r²SCAN+U", "program": "dft", "energy_above_hull_meV_per_atom": 63, "band_gap_eV": 1.61, "magnetic_order": "none"}, "notes_on_the_results": {"notes": ["With 2% less and more volume (steps of 0.02 in ln V), and the shape and atoms relaxed, the pressure changes by +3.58 and −3.15 GPa, which is a bulk modulus of 168 GPa. Each 1% of volume changes a by 0.29% and c by 0.43%.", "The r²SCAN+U gap changes by +14 meV when squeezed and by −13 meV when stretched, so dE/d ln V is −0.67 eV and dE/dP is 4.0 meV per GPa.", "The least direct gap changes by +18 meV when squeezed and by −19 meV when stretched, so its dE/d ln V is −0.92 eV and its dE/dP is 5.4 meV per GPa.", "A slope of under 1 eV in the volume is within the method's error, so even its sign is unsure."]}, "run_times": {"this_property": ["r²SCAN+U relaxation in a fixed cell, 5 runs (10 atoms, 7×7×7 k-mesh): from 8 s (1 step) to 10 s (2 steps) on 16 vCPUs (AMD EPYC), summing to 48 s.", "r²SCAN+U single point with band energies, 3 runs (10 atoms, 7×7×7 k-mesh, bands at 48 k-points): 11 to 13 s each on 4 vCPUs (AMD EPYC), summing to 36 s.", "Together these used 15 vCPU-minutes."]}}